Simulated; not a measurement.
{"formula": "GdInO3", "space_group": "P6_3cm", "property": "lattice thermal conductivity", "of": {"temperature_K": 300}, "method": {"name": "the phonons' Boltzmann equation with three-phonon, four-phonon and isotope scattering but none by spins, and wave-like tunnelling between branches, on forces from r²SCAN", "program": "The DFT code, phono3py 4.13 and FourPhonon 1.3, with our own scripts for the force constants", "known_error": "In our test of r²SCAN near 300 K on 44 crystals that are bonded in three dimensions, it lay typically 13% above single crystals' measured values and 50% above polycrystals', and one in ten was off by a factor of 2. None of those was a metal or a magnet, or held hydrogen."}, "notes": ["The crystal is taken as perfectly ordered, and any mixing of its elements on one kind of site, as in a solid solution, would usually lower the conductivity, and greatly if their masses differ widely.", "The conductivity is a mean over directions, for the perfect lattice as it is at 0 K, whether or not that survives to this temperature.", "The force constants were fitted to the forces in 48 randomly displaced supercells, with Born charges found by perturbation theory with PBEsol, on the crystal as relaxed in that.", "The forces are those of the ferrimagnetic state that was calculated, at 0 K. Heat that the spins carry is left out, and so is their scattering of phonons. That scattering would lower the lattice's part, above all where the spins are disordered. In our test at 300 K, MnF₂, MnO and MnTe, and NiO and Fe₂O₃ with a U, came out at 0.7 to 1.4 times their measured conductivities, but Cr₂O₃ at 3.4 times.", "The strongest bonds set the cubic forces' share, which says little of a loosely held atom.", "The carriers' medians are weighted by the heat that each mode carries, and that of the free path needn't be the product of the other two. These medians follow whichever modes still carry the heat, so more scattering can raise them.", "Branches are counted from the lowest at each wavevector.", "The phonons' mesh has 147 wavevectors, and a listed mode's share of the heat is that of all its equivalent wavevectors together. The modes nearest Γ also stand for the longer waves that the mesh misses, so their shares, and those of the lowest frequencies, depend on the mesh.", "Tunnelling between branches is in the conductivity, and is left out of the shares of the heat and of the medians. Tunnelling isn't calculated again for any figure in grains, with one isotope or without four-phonon scattering.", "The grains' walls are taken to scatter every phonon.", "The heat capacity and the diffusivity too are the vibrations' alone.", "Wavevectors q are in the reciprocal axes of the conventional cell.", "The remaining notes are on the crystal's structure and ground state.", "The gap of an oxide of Zn, Cd, In or tetravalent Sn in r²SCAN is often half the real one.", "r²SCAN can choose the wrong magnetic order, or give one to a crystal that really has none."], "caution": "The crystal's structure or ground state is in some doubt; see the notes after the results.", "values": {"conductivity_W_per_m_K": 12, "conductivity_by_axis_W_per_m_K": {"a": 12, "b": 12, "c": 13}, "isotopically_pure_conductivity_W_per_m_K": 12, "conductivity_in_100_nm_grains_W_per_m_K": 5.6, "lattice_thermal_diffusivity_mm2_per_s": 5.2, "isochoric_heat_capacity_MJ_per_m3_K": 2.35, "heat_carriers": {"median_free_path_nm": 150, "median_speed_km_per_s": 2.8, "median_lifetime_ps": 34, "percent_of_heat_capacity_that_carries_half_the_heat": 0.55}, "frequency_below_which_heat_is_carried_cm-1": {"50%": 49, "90%": 117}, "percent_of_heat_by_frequency_cm-1": {"0 to 40": 36, "40 to 60": 26, "60 to 80": 18, "80 to 100": 7, "100 to 120": 4, "120 to 140": 4, "140 to 160": 2, "over 160": 3}, "percent_of_heat_by_branch": {"1": 28, "2": 25, "3": 13, "4": 6, "5": 12, "6": 1, "7 to 90": 16}, "modes_that_carry_the_most_heat": [{"branch": 5, "at": "q = (1/7, 0, 1/3)", "equivalent_wavevectors": 12, "frequency_cm-1": 71, "speed_km_per_s": 5.3, "lifetime_ps": 29, "percent_of_heat": 8.6}, {"branch": 3, "at": "q = (1/7, 0, 0)", "equivalent_wavevectors": 6, "frequency_cm-1": 47, "speed_km_per_s": 5.3, "lifetime_ps": 52, "percent_of_heat": 8.2}, {"branch": 2, "at": "q = (1/7, 0, 0)", "equivalent_wavevectors": 6, "frequency_cm-1": 26, "speed_km_per_s": 2.9, "lifetime_ps": 160, "percent_of_heat": 7.7}, {"branch": 1, "at": "q = (1/7, 0, 1/3)", "equivalent_wavevectors": 12, "frequency_cm-1": 36, "speed_km_per_s": 2.8, "lifetime_ps": 86, "percent_of_heat": 7.3}, {"branch": 1, "at": "q = (1/7, 0, 0)", "equivalent_wavevectors": 6, "frequency_cm-1": 24, "speed_km_per_s": 2.7, "lifetime_ps": 140, "percent_of_heat": 6.0}, {"branch": 2, "at": "q = (1/7, 0, 1/3)", "equivalent_wavevectors": 12, "frequency_cm-1": 36, "speed_km_per_s": 2.9, "lifetime_ps": 62, "percent_of_heat": 5.6}, {"branch": 2, "at": "q = (0, 0, 1/3)", "equivalent_wavevectors": 2, "frequency_cm-1": 27, "speed_km_per_s": 2.9, "lifetime_ps": 190, "percent_of_heat": 3.8}, {"branch": 1, "at": "q = (0, 0, 1/3)", "equivalent_wavevectors": 2, "frequency_cm-1": 27, "speed_km_per_s": 2.9, "lifetime_ps": 190, "percent_of_heat": 3.8}], "heat_capacity_weighted_anharmonic_linewidth_percent_of_frequency": 1.9, "cubic_forces_at_classical_thermal_displacements_percent_of_harmonic": 16, "four_phonon_percent_of_heat_carrying_phonons_scattering": 3, "tunnelling_percent_of_conductivity": 4}, "structure": {"cell": {"a": 6.358, "c": 12.344}, "sites": [["Gd", "2a", 0, 0, 0], ["Gd", "4b", "1/3", "2/3", 0.0364], ["In", "6c", 0.3336, 0, 0.2709], ["O", "2a", 0, 0, 0.3], ["O", "4b", "1/3", "2/3", 0.2453], ["O", "6c", 0.3065, 0, 0.1011], ["O", "6c", 0.3609, 0, 0.4392]], "relaxed_in": "r²SCAN", "starting_structure": "a measured one from the Crystallography Open Database"}, "ground_state": {"method": "r²SCAN", "program": "dft", "energy_above_hull_meV_per_atom": 0, "magnetic_order": "ferrimagnetic", "kind_of_order_is_decided_in_this_method": false}, "notes_on_the_results": {"notes": ["The conductivity would be 3% higher without four-phonon scattering, and unchanged in the relaxation-time approximation.", "Our own correction for the longest sound waves, which phono3py's mesh samples poorly, gives 21% of the conductivity.", "A separate calculation of its harmonic spectrum, by frozen waves, found no imaginary mode at its own wavevectors.", "The remaining notes are on the crystal's structure and ground state.", "Learned potentials relaxed some other structures of this formula and put them higher, and DFT didn't calculate them, so one may still be lower.", "The magnetic order is undecided, since the lowest states are too close to rank with confidence.", "The gap depends on the order: in r²SCAN and on the same k-points, another state, with opposed spins and no net moment, has a gap that is 0.11 eV wider."]}, "run_times": {"this_property": ["Drawing of randomly displaced supercells: 2 s on 4 vCPUs (Intel Xeon).", "r²SCAN single point, 52 runs (spin-polarised): from 62 s (90 atoms, 2 k-points) to 15 min (90 atoms, 6 k-points) on 16 vCPUs, summing to 4.6 h.", "PBEsol single point, 2 runs (30 atoms, spin-polarised): 52 s (32 k-points) and 96 s (108 k-points) on 4 vCPUs (AMD EPYC).", "PBEsol relaxation (30 atoms, 32 k-points, spin-polarised, 7 steps): 2.6 min on 16 vCPUs (Intel Xeon).", "PBEsol single point with band energies, 2 runs (30 atoms, 108 k-points, spin-polarised): 56 s (bands at 40 k-points) and 76 s (bands at 18 k-points) on 16 vCPUs.", "PBEsol DFPT permittivity and Born charges with their ground state (30 atoms, 75 k-points, 144-point k-mesh for the field's response in a reduced basis, spin-polarised): 7.9 min on 16 vCPUs (AMD EPYC).", "phono3py and FourPhonon, phonon Boltzmann transport with three-phonon scattering and randomly sampled four-phonon processes, after a fit of force constants to given forces (30 atoms, 147 three-phonon q-points): 4.5 min on 16 vCPUs (AMD EPYC).", "Together these used 78 vCPU-hours."]}}